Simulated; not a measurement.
{"formula": "Ba2Pt4SnGe3", "space_group": "P-4m2", "property": "Mössbauer parameters", "of": {"nucleus": "119Sn"}, "method": {"name": "r²SCAN", "program": "dft", "known_error": "In our tests its isomer shifts missed 27 measured ones by 0.12 mm/s on average, and its splittings were typically a quarter off, and too large for tin(II)."}, "notes": ["The parameters are for atoms at rest. Velocities are for the γ ray of 23.87 keV. The splitting has the sign of eQVzz, for the excited level's tabulated quadrupole moment Q of −132 mb (Stone, IAEA, INDC(NDS)-0833, 2021).", "The isomer shift is against CaSnO₃ or SnO₂, from the density at the nucleus by a straight line that is fitted to the measured shifts of 27 sites. How well it ranks similar crystals hasn't been tested.", "Spin–orbit coupling is left out, which can move the gradients at and beside Pt and Sn. In our tests it moved some heavy elements' by next to nothing, and Bi's in Bi₂Se₃ by over half."], "values": {"sites": {"Sn": {"isomer_shift_mm_per_s": 1.88, "quadrupole_splitting_mm_per_s": 1.11, "Vzz_1e21_V_per_m2": -13.4, "asymmetry": 0, "Vzz_axis": "along c"}}}, "structure": {"cell": {"a": 4.586, "c": 10.308}, "sites": [["Ba", "2g", 0, 0.5, 0.2461], ["Pt", "1a", 0, 0, 0], ["Pt", "1b", 0.5, 0.5, 0], ["Pt", "2g", 0, 0.5, 0.6335], ["Sn", "1c", 0.5, 0.5, 0.5], ["Ge", "1d", 0, 0, 0.5], ["Ge", "2g", 0, 0.5, 0.8852]], "relaxed_in": "r²SCAN", "starting_structure": "a calculated one from the Alexandria database"}, "ground_state": {"method": "r²SCAN", "program": "dft", "energy_above_hull_meV_per_atom": 56, "magnetic_order": "none"}, "notes_on_the_results": {"notes": ["By Löwdin's projections, Sn's valence shell holds 1.37 s and 2.58 p electrons, of which the p orbital along the axis of Vzz holds 0.98 electrons, and the two across it 0.80 each on average. These counts move charge from anions to cations, so they compare only between sites with like neighbours, and to about 0.03 electron. In our tests an imbalance of under 0.2 electron followed the gradient poorly. In a few test crystals an s electron was worth about +3.6 mm/s of shift, and a p electron −0.4."]}, "run_times": {"this_property": ["r²SCAN single point with electric field gradients, 2 runs (10 atoms): 20 s (968 k-points) and 27 s (1,800 k-points) on 16 vCPUs (AMD EPYC).", "r²SCAN single point (10 atoms, 384 k-points): 41 s on 4 vCPUs (AMD EPYC).", "Together these used 15 vCPU-minutes."]}}